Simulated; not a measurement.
{"formula": "Ni2CuAuN", "space_group": "P4/mmm", "property": "electric field gradients and quadrupole couplings", "method": {"name": "r²SCAN", "program": "our DFT code", "known_error": "These runs use's own PAW data, which differ from the ground state's."}, "notes": ["The gradients are for atoms at rest. Vzz is the tensor's principal value of largest size. A coupling is the size of eQVzz/h, for the isotope's tabulated quadrupole moment Q (Stone, IAEA, INDC(NDS)-0833, 2021).", "Spin–orbit coupling is left out, which can move the gradients at and beside Au. In our tests it moved some heavy elements' by next to nothing, and Bi's in Bi₂Se₃ by over half."], "caution": "Some of these results are doubtful; see the notes after them.", "values": {"sites": {"Ni": {"Vzz_1e21_V_per_m2": 5.56, "asymmetry": 0.04, "isotope": "61Ni", "quadrupole_coupling_size_MHz": 21.8, "highest_NQR_line_MHz": 10.9}, "Cu": {"Vzz_1e21_V_per_m2": 2.06, "asymmetry": 0.0, "isotope": "63Cu", "quadrupole_coupling_size_MHz": 11.0, "highest_NQR_line_MHz": 5.49}, "Au": {"Vzz_1e21_V_per_m2": -8.06, "asymmetry": 0.0, "Vzz_axis": "along c", "isotope": "197Au", "quadrupole_coupling_size_MHz": 107, "highest_NQR_line_MHz": 53.3}, "N": {"Vzz_1e21_V_per_m2": 2.57, "asymmetry": 0.0, "isotope": "14N", "quadrupole_coupling_size_MHz": 1.27, "highest_NQR_line_MHz": 0.953}}}, "structure": {"cell": {"a": 3.774, "c": 3.935}, "sites": [["Ni", "2e", 0, 0.5, 0.5], ["Cu", "1a", 0, 0, 0], ["Au", "1c", 0.5, 0.5, 0], ["N", "1b", 0, 0, 0.5]], "relaxed_in": "r²SCAN", "starting_structure": "a calculated one from the Alexandria database"}, "ground_state": {"method": "r²SCAN", "program": "our DFT code", "energy_above_hull_meV_per_atom": 18, "magnetic_order": "none"}, "notes_on_the_results": {"notes": ["By Löwdin's projections in our DFT code, Au's d orbitals hold 9.79 electrons, and dxy + dx²−y² − (dxz + dyz)/2 − dz² is 0.00, with z along the axis of Vzz. These counts move charge from anions to cations, so they compare only between sites with like neighbours, and to about 0.03 electron. A positive imbalance makes Vzz more positive, but uneven p orbitals, which aren't counted, often outweigh it.", "The gradient at Au is less sure than the known error says. Those of linear gold(I) were 11 to 38% too small, and those of square-planar gold(III) up to 1.9 mm/s off, most of all where the measured one is near zero.", "The gradient at Ni is less sure than the known error says. In our repeats of gradients over 0.3 × 10²¹ V/m² that passed our other checks, our DFT code's and VASP's sizes differed by over a quarter at 17 of 48 sites of Ni, against 4% of the sites of most other elements.", "At Ni, Cu and N, a coarser mesh of k-points may change the gradient by up to a quarter, or by 0.04 × 10²¹ V/m² where it is small."]}, "run_times": {"this_property": ["Our DFT code, r²SCAN single point with electric field gradients (5 atoms, 6,750 k-points): 68 s on 4 vCPUs (Intel Xeon).", "Our DFT code, r²SCAN single point with electric field gradients on a coarser k-mesh as a check (5 atoms, 3,168 k-points): 34 s on 4 vCPUs (Intel Xeon).", "Our DFT code, r²SCAN single point (5 atoms, 1,458 k-points): 24 s on 4 vCPUs (Intel Xeon).", "Together these used 8.4 vCPU-minutes."]}}